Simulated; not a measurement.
{"formula": "ScRhSb", "space_group": "F-43m", "property": "electron–phonon coupling and superconductivity", "method": {"name": "Harmonic phonons and their coupling to the electrons by linear response in PBEsol, with spin–orbit coupling, and then the isotropic Eliashberg equations, with an assumed μ* of 0.13, the conventional value (arXiv:cond-mat/9604124), which we take at the phonons' root mean square energy", "program": "dft", "known_error": "In our tests on 11 heavy superconductors it gave 0.4 to 3.4 times the measured transition temperatures, and typically 0.8 times."}, "notes": ["The mesh of phonons stands for a supercell 13 Å wide. The electrons' smearing of 0.4 eV, with which the phonons were calculated, can hide a weak charge-density wave. For the sums over the Fermi surface, the phonons and their coupling were interpolated onto a much denser mesh.", "Spin fluctuations are left out, and if they are strong here they would lower the transition, or remove it.", "Our own script gets the gap at 0 K, which is Δ and not 2Δ, from the isotropic transition by Mitrović's fit, the coherence length from that gap, and the penetration depth from λ and the plasma energy, as means over directions for a crystal without defects.", "It's in PBEsol since we don't run r²SCAN's linear response with spin–orbit coupling."], "caution": "Some of these results are doubtful; see the notes after them.", "values": {"electron_phonon_coupling_lambda": 0.43, "lambda_by_the_element_that_moves": {"Sc": 0.11, "Rh": 0.17, "Sb": 0.16}, "three_lowest_branches_share_of_lambda_percent": 35, "most_strongly_coupled_share_of_the_zone_that_gives_half_of_lambda_percent": 36, "superconducting_temperature_K": 0.52, "superconducting_temperature_at_other_mu_star_K": {"0.10": 1.1, "0.16": 0.2}, "superconducting_temperature_anisotropic_K": 0.54, "superconducting_temperature_by_mcmillans_formula_K": 0.6, "superconducting_temperature_by_allen_and_dynes_formula_K": 0.61, "superconducting_gap_meV": 0.079, "london_penetration_depth_nm": 56, "coherence_length_nm": 720, "sommerfeld_coefficient_with_phonon_enhancement_mJ_per_K2_per_mol_of_formula_units": 9.3, "states_of_both_spins_at_fermi_level_per_eV_per_atom": 0.92, "plasma_energy_eV": 4.2, "root_mean_square_fermi_speed_1e6_m_per_s": 0.39, "coupling_weighted_logarithmic_mean_phonon_energy_meV": 16, "coupling_weighted_root_mean_square_phonon_energy_meV": 19, "lambda_times_mean_square_phonon_energy_meV2": 150, "phonon_energy_below_which_half_of_lambda_lies_meV": 18, "highest_phonon_energy_meV": 30}, "structure": {"cell": {"a": 6.285}, "sites": [["Sc", "4a", 0, 0, 0], ["Rh", "4c", 0.25, 0.25, 0.25], ["Sb", "4b", 0.5, 0.5, 0.5]], "relaxed_in": "r²SCAN", "starting_structure": "a calculated one, made by putting other elements into a structure from the Materials Project or the Crystallography Open Database and relaxing it with the learned potential PET-OMat"}, "ground_state": {"method": "r²SCAN", "program": "dft", "energy_above_hull_meV_per_atom": 0, "magnetic_order": "none"}, "notes_on_the_results": {"notes": ["The values aren't for the structure given, but for the one to which it relaxes again in PBEsol without spin–orbit coupling, where its volume is 2.1% smaller.", "The density of states is averaged over much less than 0.1 eV, and a mean over that range differs from it.", "The anisotropic transition temperature is from equations that let the gap vary over the Fermi surface, and follow the density of states away from the Fermi level. At a quarter of that temperature, the middle 90% of the states at the Fermi level have gaps of 0.075 to 0.086 meV, a spread of 14% of their mean. With a transition under 1 K, that spread is unsure, and isn't among the values.", "With an eighth of the points on the mesh for the Fermi surface, λ comes out within 1%, and the transition within 0.1 K. The full mesh's density of states is within 3% of the converged one. The phonons' own mesh wasn't refined. The phonons were calculated directly at none of the wavevectors that would double the primitive cell, so an instability there could be missed."]}, "run_times": {"this_property": ["PBEsol single point (3 atoms, 5×5×5 k-mesh): 2 s on 4 vCPUs (AMD EPYC).", "PBEsol relaxation, 2 runs (3 atoms, 4 steps): 10 s (15×15×15 k-mesh) and 11 s (9×9×9 k-mesh) on 4 vCPUs (AMD EPYC).", "PBEsol+SOC DFPT electron–phonon coupling with its ground state, Boltzmann resistivity and Eliashberg equations (3 atoms, 9×9×9 k-mesh, 3×3×3 q-mesh, 22×22×22 fine k- and q-mesh): 9.5 min on 60 vCPUs (AMD EPYC).", "Together these used 9.5 vCPU-hours."]}}